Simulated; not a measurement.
{"material": "Pb on AlGaN₂(0001)", "family": "contacts to nitride semiconductors", "design": {"semiconductor": "AlGaN2", "face": "(0001)", "contact": "Pb"}, "name": "Pb on AlGaN₂(0001)", "semiconductor": "AlGaN2", "semiconductor_face": "(0001)", "contact": "Pb", "contact_structure": "fcc", "contact_space_group": "Fm-3m", "spin": "none, so any magnetic order is left out", "terminating_element": null, "segregated_element": null, "method": "Periodic cells of alternating semiconductor and contact, each with two interfaces and its own orientation of the contact, which takes the strain. The learned potential PET-MAD chose each cell's endings and arrangement. Our DFT code then relaxed all but the semiconductor's middle in r²SCAN (PAW, 480 eV). A barrier joins r²SCAN's Fermi level to the bulk's HSE06 band edges through the electrostatic potential in that middle, with spin–orbit coupling in the valence edge. It is the named face's, and the interface energy is the mean of that face's and the opposite one's. The interface energy is against the bulk semiconductor and the strained contact, whose strain energy is the learned potential's, at the chemical potentials given, which are in the middle of any range that is left free, and against the pure element for any added atoms. That with no reservoir has each cell at the potentials that favour it least, of those that the two crystals allow with the difference between the two mixed elements held as given. A relaxation has settled once its forces are under 0.12 eV/Å and the next step promises under 0.03 eV, or once they are under 0.35 eV/Å and two steps have gained under 0.03 eV.", "check_against_measurements": {"summary": "This method failed its comparison with measurements on such contacts. Against published electron barriers of 13 contacts on GaN and AlN, it was 1.16 eV off (root mean square), though studies of n-type and p-type layers differ by more than that among themselves. Within one study, the difference between two contacts was 1.00 eV off, which is worse than the 0.42 eV of predicting none. AlGaN₂, BN, most compounds and interface energies are unchecked. That comparison came before the search was made to favour stoichiometric faces, and a rerun of most of its cases was still worse than predicting none. The calculated gaps of GaN and AlN are 3.15 and 5.61 eV, against a measured 3.43 (Liu et al., MRS Proceedings) and 6.02 (Physical Review B 82, 075208, 2010). So these values are this method's, and aren't known to be a real contact's.", "properties": {}}, "notes": ["with one cell, the barrier is that of the arrangement found, and another search could give a different one", "across this face the ordered alloy is a stack of pure planes, and each face is tried with only three of its four endings, so which parent compound's layer the contact meets, and a surplus of up to a plane, needn't be a preference", "on this polar face the barrier is rough, as the potential's slope in the semiconductor's middle is followed in a straight line to the face", "every interface is clean and at 0 K; the search lets the outer 3 to 4 Å of each crystal mix, which for a reactive metal can take up most or all of the contact, as that may be only 11 Å thick", "the search is short and can miss the lowest arrangement, and the barriers have no image lowering or band bending", "the k-mesh is shifted to leave out the zone's centre, so states at a band's very edge aren't sampled; a negative barrier means that the Fermi level lies in the band, and its size is rough", "VASP supplied the band edges' small steps from the k-mesh to the true extrema, and the spin–orbit shift", "the two mixed elements' chemical potentials differ as the energies of formation of AlN and GaN do, or as nearly as the contact allows", "in choosing the cells, any more or less N than a stoichiometric face has was priced at whichever end of the semiconductor's range of chemical potentials favours it least", "AlGaN₂ is an ordered crystal, which stands for the alloy with equal parts", "the search could add or remove outer atoms, so the element that meets the contact needn't be the one that usually ends this face"], "electron_barrier_eV": 1.54, "hole_barrier_eV": 2.65, "hse06_band_gap_eV": 4.18, "interface_energy_J_per_m2": 1.41, "interface_energy_with_no_reservoir_J_per_m2": 1.41, "values_are": "means over the cells", "cells_without_a_result": 0, "barrier_standard_error_eV": 0.27, "barrier_standard_error_is": "from the 0.27 eV by which such a contact's cells usually scatter", "chemical_potentials_against_the_elements_eV": {"Al": -2.6, "Ga": -0.65, "N": -0.65, "Pb": 0.0}, "cells": [{"contact_face": "(111)", "contact_strains_percent": [2.8, 2.8], "area_angstrom2": 34.3, "formula": "Al16Ga20N36Pb16", "electron_barrier_eV": 1.54, "hole_barrier_eV": 2.65, "interface_energy_J_per_m2": 1.41, "rough_electron_barrier_at_the_opposite_face_eV": 2.28, "k_mesh": [6, 6, 1], "largest_force_eV_per_angstrom": 0.108, "relaxation_settled": true, "thickest_mixed_layer_angstrom": 0.0, "contact_atoms": 16, "contact_atoms_over_3.6_angstrom_from_the_semiconductors": 9, "structure_from_the_learned_potential": {"lattice_angstrom": [[6.291, 0.0, 0.0], [-3.145, 5.448, 0.0], [1.931, -1.298, 37.875]], "species": ["Pb", "Pb", "Pb", "Pb", "Pb", "Pb", "Pb", "N", "N", "N", "N", "Ga", "Ga", "Ga", "Ga", "N", "N", "N", "N", "Al", "Al", "Al", "Al", "N", "N", "N", "N", "Ga", "Ga", "Ga", "Ga", "N", "N", "N", "N", "Al", "Al", "Al", "Al", "N", "N", "N", "N", "Ga", "Ga", "Ga", "Ga", "N", "N", "N", "N", "Al", "Al", "Al", "Al", "N", "N", "N", "N", "Ga", "Ga", "Ga", "Ga", "N", "N", "N", "N", "Al", "Al", "Al", "Al", "N", "N", "N", "N", "Ga", "Ga", "Ga", "Ga", "Pb", "Pb", "Pb", "Pb", "Pb", "Pb", "Pb", "Pb", "Pb"], "cartesian_positions_angstrom": [[2.361, 3.196, -16.341], [-0.804, 5.0, -16.338], [5.5, 1.383, -16.346], [1.564, 2.708, -12.847], [0.017, 5.446, -12.847], [4.718, 2.722, -12.82], [3.153, 5.433, -12.819], [-0.003, 5.446, -10.505], [1.571, 2.723, -10.505], [6.289, -0.001, -10.495], [4.717, 2.722, -10.495], [1.57, 4.538, -9.856], [3.143, 1.814, -9.856], [0.001, 1.816, -9.852], [-1.572, 4.54, -9.852], [1.572, 4.539, -7.894], [3.145, 1.815, -7.894], [0.001, 1.815, -7.891], [-1.572, 4.539, -7.891], [3.145, 5.447, -7.318], [1.573, 2.724, -7.317], [0.0, 5.447, -7.317], [4.718, 2.723, -7.318], [-0.001, 0.0, -5.426], [-1.574, 2.724, -5.426], [3.144, 0.0, -5.425], [1.572, 2.724, -5.425], [1.572, 4.54, -4.759], [3.145, 1.816, -4.759], [-1.574, 4.54, -4.759], [-0.001, 1.816, -4.759], [1.573, 4.54, -2.798], [3.145, 1.816, -2.798], [-1.573, 4.54, -2.798], [0.0, 1.816, -2.798], [0.0, 0.0, -2.226], [-1.573, 2.724, -2.226], [3.145, 0.0, -2.226], [1.573, 2.724, -2.226], [0.0, 0.0, -0.334], [-1.573, 2.724, -0.334], [3.145, 0.0, -0.334], [1.573, 2.724, -0.334], [1.573, 4.54, 0.334], [3.145, 1.816, 0.334], [-1.573, 4.54, 0.334], [0.0, 1.816, 0.334], [1.573, 4.54, 2.3], [3.145, 1.816, 2.3], [-1.573, 4.54, 2.3], [0.0, 1.816, 2.3], [0.0, 0.0, 2.872], [-1.573, 2.724, 2.872], [3.145, 0.0, 2.872], [1.573, 2.724, 2.872], [-0.003, 0.0, 4.775], [-1.574, 2.726, 4.775], [3.144, 0.001, 4.776], [1.572, 2.723, 4.775], [1.571, 4.538, 5.419], [3.146, 1.817, 5.42], [-1.575, 4.542, 5.419], [-0.001, 1.817, 5.418], [1.57, 4.533, 7.404], [3.151, 1.817, 7.405], [-1.576, 4.544, 7.404], [-0.0, 1.815, 7.401], [6.283, 0.001, 7.944], [-1.567, 2.729, 7.945], [1.573, 2.716, 7.948], [3.145, 0.0, 7.943], [3.144, 0.002, 9.86], [6.265, 0.003, 9.862], [-1.557, 2.742, 9.865], [1.574, 2.699, 9.87], [-1.583, 4.558, 10.511], [-0.004, 1.81, 10.557], [1.559, 4.524, 10.512], [3.161, 1.816, 10.517], [1.132, 0.195, 13.195], [4.318, 1.86, 13.199], [1.057, 3.746, 13.253], [5.34, 0.088, 15.962], [2.169, 1.917, 15.973], [-0.994, 3.713, 15.982], [0.08, 1.913, 18.862], [3.217, 3.725, 18.875], [3.228, 0.096, 18.857]]}, "structure_relaxed_in_r2scan": {"lattice_angstrom": [[6.291, 0.0, 0.0], [-3.145, 5.448, 0.0], [1.914, -1.294, 37.767]], "species": ["Pb", "Pb", "Pb", "Pb", "Pb", "Pb", "Pb", "N", "N", "N", "N", "Ga", "Ga", "Ga", "Ga", "N", "N", "N", "N", "Al", "Al", "Al", "Al", "N", "N", "N", "N", "Ga", "Ga", "Ga", "Ga", "N", "N", "N", "N", "Al", "Al", "Al", "Al", "N", "N", "N", "N", "Ga", "Ga", "Ga", "Ga", "N", "N", "N", "N", "Al", "Al", "Al", "Al", "N", "N", "N", "N", "Ga", "Ga", "Ga", "Ga", "N", "N", "N", "N", "Al", "Al", "Al", "Al", "N", "N", "N", "N", "Ga", "Ga", "Ga", "Ga", "Pb", "Pb", "Pb", "Pb", "Pb", "Pb", "Pb", "Pb", "Pb"], "cartesian_positions_angstrom": [[2.316, 3.18, -16.305], [-0.77, 5.068, -16.267], [5.525, 1.338, -16.291], [1.562, 2.722, -12.821], [0.013, 5.459, -12.815], [4.715, 2.736, -12.834], [3.151, 5.449, -12.839], [0.001, 5.45, -10.482], [1.574, 2.726, -10.485], [6.291, 0.003, -10.493], [4.719, 2.726, -10.492], [1.576, 4.543, -9.856], [3.148, 1.82, -9.855], [-0.0, 1.817, -9.858], [-1.574, 4.542, -9.857], [1.574, 4.542, -7.881], [3.147, 1.818, -7.881], [0.001, 1.817, -7.882], [-1.572, 4.541, -7.882], [3.147, 5.45, -7.32], [1.574, 2.725, -7.32], [0.001, 5.449, -7.32], [4.72, 2.726, -7.32], [0.001, 0.001, -5.419], [-1.572, 2.725, -5.419], [3.146, 0.001, -5.42], [1.573, 2.725, -5.42], [1.573, 4.541, -4.765], [3.146, 1.817, -4.765], [-1.572, 4.541, -4.765], [0.001, 1.817, -4.765], [1.573, 4.54, -2.798], [3.145, 1.816, -2.798], [-1.573, 4.54, -2.798], [0.0, 1.816, -2.798], [0.0, 0.0, -2.226], [-1.573, 2.724, -2.226], [3.145, 0.0, -2.226], [1.573, 2.724, -2.226], [0.0, 0.0, -0.334], [-1.573, 2.724, -0.334], [3.145, 0.0, -0.334], [1.573, 2.724, -0.334], [1.573, 4.54, 0.334], [3.145, 1.816, 0.334], [-1.573, 4.54, 0.334], [0.0, 1.816, 0.334], [1.573, 4.54, 2.3], [3.145, 1.816, 2.3], [-1.573, 4.54, 2.3], [0.0, 1.816, 2.3], [0.0, 0.0, 2.872], [-1.573, 2.724, 2.872], [3.145, 0.0, 2.872], [1.573, 2.724, 2.872], [-0.005, -0.005, 4.767], [-1.575, 2.721, 4.767], [3.143, -0.003, 4.768], [1.57, 2.718, 4.767], [1.568, 4.532, 5.428], [3.144, 1.813, 5.43], [-1.577, 4.538, 5.427], [-0.004, 1.811, 5.427], [1.562, 4.521, 7.39], [3.145, 1.809, 7.394], [-1.582, 4.537, 7.389], [-0.008, 1.805, 7.388], [6.275, -0.01, 7.961], [-1.573, 2.722, 7.964], [1.565, 2.704, 7.972], [3.14, -0.008, 7.962], [3.14, -0.009, 9.856], [6.253, -0.019, 9.851], [-1.563, 2.736, 9.862], [1.564, 2.679, 9.873], [-1.59, 4.552, 10.543], [-0.014, 1.785, 10.598], [1.55, 4.506, 10.544], [3.155, 1.802, 10.551], [1.235, 0.253, 13.156], [4.352, 2.046, 13.16], [1.271, 3.989, 13.28], [5.357, 0.162, 15.892], [2.156, 1.87, 15.953], [-1.0, 3.676, 15.978], [0.133, 2.001, 18.898], [3.254, 3.759, 18.828], [3.238, 0.121, 18.809]]}}], "run_times": ["structure search with the learned potential PET-MAD (88 atoms): 307 s on 16 vCPUs (Intel Xeon).", "r²SCAN relaxation in our DFT code (88 atoms): 232 s on 16 vCPUs (AMD EPYC).", "r²SCAN single point in our DFT code (88 atoms): 313 s on 16 vCPUs (AMD EPYC)."]}